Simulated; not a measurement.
{"material": "MgNiGe", "space_group": "Pnma (62)", "method": "Plane-wave PAW DFT in our DFT code, on a perfect, fully ordered crystal, which may really be disordered, or stable only at another pressure or temperature. The main method, r²SCAN, relaxed it at 0 K within its space group, and searched its primitive cell for a lower electronic or magnetic state. Its Fermi surface is in r²SCAN, PBEsol, LAK (the meta-GGA of Lebeda, Aschebrock and Kümmel), HSE06 and r²SCAN with spin–orbit coupling, all from that structure and any moments, with no further search. Spin–orbit coupling is left out unless it's named. The interpolated bands were cut into sheets at a row of energies, for a thermal mean at 295 K, and Chambers's formula was summed over the electrons' semiclassical orbits on them, without magnetic breakdown. Except in any section on phonons, the scattering isn't calculated. Every state is assumed to have either the same mean free path λ or the same relaxation time, whose size then cancels from the weak-field Hall coefficient. In r²SCAN, PBEsol, LAK, HSE06 and r²SCAN with spin–orbit coupling the sheets are the program's coarser ones, since the run with the usual ones failed. The Hall tensors for assumed scattering in r²SCAN, PBEsol, LAK, HSE06 and r²SCAN with spin–orbit coupling, at 295 K, and any bands' parts of them, come instead from further runs, in which our own code summed the weak-field limit of Chambers's formula over the sheets' triangles, with no orbits. Those sheets were cut at the usual accuracy, though in LAK without the program's optional refinement.", "definitions": "The Hall tensor R is that of E = (R B) × J, and is negative for electrons. Its mean is a third of its trace. The Hall density is 1/|eR|, from that mean, and counts the carriers only for a single round pocket. ρλ is the resistivity times an equal path, and its mean is that of the mean conductivity. The Hall mobility is the size of the mean R over the mean resistivity, so in an anisotropic metal it mixes directions. It's left out where the anisotropy is extreme, or puts it above the mobility for every choice of axes. The ballistic conductance is per area of the named plane. x lies along a, y in the plane of a and b, and z at right angles to both.", "tests": "Our tests, as shares of a Hall tensor's largest component (or of 0.5e-10 m³/C, if that is more), for assumed scattering: in the main method, finer meshes and sheets moved about 4,000 metals' tensors at 0 K by a median 0.3%, about one in 100 by over 10%, and the worst by 56%. Our own sum over the triangles stands in for the orbits where the usual sheets failed, where ρλ differs over tenfold between directions, or where the tensors at 0 and 295 K lie very far apart. In PBEsol, VASP with BoltzTraP2 repeated 131 cells of up to 8 atoms within a median 2.5% for equal paths and 5% for equal times, though a tenth were over about 20% off, and the worst 73%. The finer settings moved the mean transverse magnetoresistance at 100 T nm by a median 0.3% of itself and up to 20%, where it's over 0.001%. HSE06's k-mesh is twice as coarse as the others', and neither it nor the phonons' meshes were tested.", "lab_check": "Our Hall coefficients missed their lab check, which was fixed beforehand for equal paths. In 15 nonmagnetic compounds at room temperature, two of them silicides and none an aluminide, the main method's differed from the measured ones by a median 59%, with one sign wrong, and 5 of 14 elements' signs were wrong too. For equal times the compounds' differed by 57%, with no sign wrong. With the phonons' own scattering they differed by 39%, with no sign wrong, in the 14 that gave a value. Most of the measurements are of films or were read off figures, and three doubtful ones were left out. Other studies of three of our worst misses, which we looked for only afterwards, differ from those used by up to tenfold and lie nearer to ours, so these figures may overstate our errors up to twofold.", "series": ["Crystals in Pnma with 4 Ge, 4 Ni and 4 X in the primitive cell: Hall coefficients"], "doubts": ["Some of these results are doubtful; see the notes after them."], "with_the_phonons'_scattering": "Its phonons weren't calculated, so its stability is unchecked too.", "Hall_coefficient_at_295_K_for_assumed_scattering_1e-10_m3_C": {"r²SCAN": {"equal_mean_free_paths": {"field along a": -1.07, "field along b": -0.302, "field along c": -0.223, "mean": -0.533}, "equal_relaxation_times": {"field along a": 2.3, "field along b": 0.848, "field along c": 1.74, "mean": 1.63}}, "PBEsol": {"equal_mean_free_paths": {"field along a": -0.868, "field along b": -0.29, "field along c": -0.22, "mean": -0.459}, "equal_relaxation_times": {"field along a": 2.34, "field along b": 0.594, "field along c": 1.53, "mean": 1.49}}, "LAK": {"equal_mean_free_paths": {"field along a": -0.991, "field along b": -0.111, "field along c": -0.307, "mean": -0.47}, "equal_relaxation_times": {"field along a": 2.52, "field along b": 0.996, "field along c": 1.78, "mean": 1.77}}, "HSE06": {"equal_mean_free_paths": {"field along a": -0.749, "field along b": -0.304, "field along c": -0.562, "mean": -0.539}, "equal_relaxation_times": {"field along a": 2.23, "field along b": 0.397, "field along c": 1.16, "mean": 1.26}}, "r²SCAN with spin–orbit coupling": {"equal_mean_free_paths": {"field along a": -1.04, "field along b": -0.179, "field along c": -0.298, "mean": -0.507}, "equal_relaxation_times": {"field along a": 2.34, "field along b": 0.89, "field along c": 1.74, "mean": 1.66}}}, "its_mean_for_equal_paths": {"sign": "All 5 methods with a value have it negative, though they share that assumption.", "range_across_methods_1e-10_m3_C": 0.08, "as_percent_of_their_mean_size": 16.0, "equal_times_give_the_opposite_sign_in": ["r²SCAN", "PBEsol", "LAK", "HSE06", "r²SCAN with spin–orbit coupling"]}, "by_band_in_r²SCAN_for_equal_paths": {"about": "The bands near the Fermi level, upwards in energy, but for those with next to no part. Two that a screw axis sticks together on a face of the zone count as one.", "bands": [{"percent_of_the_conductivity": 2.9, "part_of_the_mean_Hall_coefficient_1e-10_m3_C": 0.911}, {"percent_of_the_conductivity": 41.6, "part_of_the_mean_Hall_coefficient_1e-10_m3_C": 1.18}, {"percent_of_the_conductivity": 54.2, "part_of_the_mean_Hall_coefficient_1e-10_m3_C": -2.27}, {"percent_of_the_conductivity": 1.2, "part_of_the_mean_Hall_coefficient_1e-10_m3_C": -0.352}]}, "magnetoresistance": {"about": "The rise of the resistivity in a field, in % and to no finer than 0.001, for equal paths. It depends only on the field times the path. A mean is over fields and currents along x, y and z. These values have no lab check.", "transverse_mean": {"r²SCAN": {"100 T nm": 1.8, "1000 T nm": 41.0}, "PBEsol": {"100 T nm": 1.8, "1000 T nm": 41.0}, "LAK": {"100 T nm": 1.8, "1000 T nm": 40.0}, "HSE06": {"100 T nm": 1.8, "1000 T nm": 39.0}, "r²SCAN with spin–orbit coupling": {"100 T nm": 2.8, "1000 T nm": 58.0}}, "longitudinal_mean": {"r²SCAN": {"100 T nm": 0.97, "1000 T nm": 17.0}, "PBEsol": {"100 T nm": 1.0, "1000 T nm": 17.0}, "LAK": {"100 T nm": 0.95, "1000 T nm": 17.0}, "HSE06": {"100 T nm": 1.0, "1000 T nm": 17.0}, "r²SCAN with spin–orbit coupling": {"100 T nm": 0.94, "1000 T nm": 16.0}}, "in_r²SCAN_at_100_T_nm": {"field along x": {"current along x": 1.7, "current along y": 1.2, "current along z": 1.7}, "field along y": {"current along x": 2.1, "current along y": 0.48, "current along z": 0.8}, "field along z": {"current along x": 4.1, "current along y": 1.2, "current along z": 0.79}}}, "Fermi_surface": {"r²SCAN": {"rho_lambda_1e-16_ohm_m2": {"along a": 21.4, "along b": 9.89, "along c": 15.1, "mean": 14.0}, "mean_speed_1e5_m_s": 6.06, "ballistic_conductance_1e15_S_m2": {"(001)": 0.495, "(100)": 0.409, "(010)": 0.658, "(110)": 0.599, "(101)": 0.473, "(011)": 0.639, "(111)": 0.59}}, "PBEsol": {"rho_lambda_1e-16_ohm_m2": {"along a": 20.5, "along b": 10.0, "along c": 15.3, "mean": 14.0}, "mean_speed_1e5_m_s": 5.91, "ballistic_conductance_1e15_S_m2": {"(001)": 0.493, "(100)": 0.415, "(010)": 0.651, "(110)": 0.598, "(101)": 0.477, "(011)": 0.633, "(111)": 0.587}}, "LAK": {"rho_lambda_1e-16_ohm_m2": {"along a": 21.3, "along b": 10.1, "along c": 15.5, "mean": 14.3}, "mean_speed_1e5_m_s": 6.04, "ballistic_conductance_1e15_S_m2": {"(001)": 0.485, "(100)": 0.406, "(010)": 0.641, "(110)": 0.587, "(101)": 0.467, "(011)": 0.625, "(111)": 0.579}}, "HSE06": {"rho_lambda_1e-16_ohm_m2": {"along a": 20.6, "along b": 10.4, "along c": 15.1, "mean": 14.2}, "mean_speed_1e5_m_s": 7.71, "ballistic_conductance_1e15_S_m2": {"(001)": 0.492, "(100)": 0.412, "(010)": 0.629, "(110)": 0.581, "(101)": 0.474, "(011)": 0.62, "(111)": 0.576}}, "r²SCAN with spin–orbit coupling": {"rho_lambda_1e-16_ohm_m2": {"along a": 21.5, "along b": 9.96, "along c": 15.2, "mean": 14.1}, "mean_speed_1e5_m_s": 6.03, "ballistic_conductance_1e15_S_m2": {"(001)": 0.492, "(100)": 0.405, "(010)": 0.652, "(110)": 0.596, "(101)": 0.47, "(011)": 0.634, "(111)": 0.587}}}, "at_0_K": {"Hall_coefficient_1e-10_m3_C": {"r²SCAN": {"equal_mean_free_paths": {"field along a": -1.15, "field along b": -0.256, "field along c": -0.078, "mean": -0.493}, "equal_relaxation_times": {"field along a": 2.25, "field along b": 0.765, "field along c": 1.72, "mean": 1.58}}}, "largest_change_of_a_component_with_finer_meshes_and_sheets_in_r²SCAN": {"equal_mean_free_paths": {"1e-10_m3_C": 0.006, "percent_of_the_largest_component": 0.5}, "equal_relaxation_times": {"1e-10_m3_C": 0.009, "percent_of_the_largest_component": 0.4}}}, "copper_calculated_likewise": {"Hall_coefficient_at_295_K_1e-10_m3_C": {"with_the_phonons'_scattering": {"r²SCAN": -0.399, "PBEsol": -0.389, "RPBE": -0.477}, "equal_mean_free_paths": {"r²SCAN": -0.357, "PBEsol": -0.358, "LAK": -0.35, "HSE06": -0.375}, "equal_relaxation_times": {"r²SCAN": -0.452, "PBEsol": -0.453, "LAK": -0.444, "HSE06": -0.472}}, "transverse_magnetoresistance_at_100_T_nm_percent": {"r²SCAN": 0.027, "PBEsol": 0.027, "LAK": 0.027, "HSE06": 0.028}}, "structure_in_r²SCAN": {"conventional_cell": {"lengths_A": [6.4509, 4.0431, 6.8792], "angles_deg": [90.0, 90.0, 90.0]}, "primitive_vectors_A": [[6.4509, 0.0, 0.0], [0.0, 4.0431, 0.0], [0.0, 0.0, 6.8792]], "fractional_sites": [["Mg", 0.0035, 0.25, 0.1885], ["Mg", 0.4965, 0.75, 0.6885], ["Mg", 0.9965, 0.75, 0.8115], ["Mg", 0.5035, 0.25, 0.3115], ["Ni", 0.3465, 0.25, 0.9446], ["Ni", 0.1535, 0.75, 0.4446], ["Ni", 0.6535, 0.75, 0.0554], ["Ni", 0.8465, 0.25, 0.5554], ["Ge", 0.2095, 0.25, 0.6177], ["Ge", 0.2905, 0.75, 0.1177], ["Ge", 0.7905, 0.75, 0.3823], ["Ge", 0.7095, 0.25, 0.8823]]}, "notes_on_the_results": {"doubts": ["In HSE06 the program warned of a possible lower state, with a gap or unpaired spins, though true metals can get that warning too. None was searched for.", "The mean Hall coefficient's sign depends on the scattering: r²SCAN's for equal paths is the opposite of that for equal times, and so may be wrong.", "In r²SCAN its bands' parts of the mean Hall coefficient for equal paths nearly cancel, so unequal scattering could change even its sign.", "In r²SCAN its ρλ differs 2.2-fold between directions, so a polycrystal's Hall coefficient can lie far from this mean."]}, "run_times": ["r²SCAN relaxation of the crystal, with a search for lower electronic states, in our DFT code (12 atoms): 495 s on 32 vCPUs (AMD EPYC).", "r²SCAN Fermi sheets at 295 K, with their orbits in a magnetic field, in our DFT code, in which at least one calculation stopped for want of memory: 101 s on 16 vCPUs (Intel Xeon).", "r²SCAN Fermi sheets at 295 K, with their orbits in a magnetic field, in our DFT code (12 atoms): 81 s on 16 vCPUs (Intel Xeon).", "r²SCAN Fermi sheets at 0 K, with their orbits in a magnetic field, in our DFT code, 2 runs (12 atoms): 104 to 151 s each on 16 vCPUs (Intel Xeon).", "PBEsol Fermi sheets at 295 K, with their orbits in a magnetic field, in our DFT code, in which at least one calculation stopped for want of memory: 55 s on 16 vCPUs (AMD EPYC).", "PBEsol Fermi sheets at 295 K, with their orbits in a magnetic field, in our DFT code (12 atoms): 134 s on 16 vCPUs (Intel Xeon).", "LAK Fermi sheets at 295 K, with their orbits in a magnetic field, in our DFT code, in which at least one calculation stopped for want of memory: 57 s on 16 vCPUs (AMD EPYC).", "LAK Fermi sheets at 295 K, with their orbits in a magnetic field, in our DFT code (12 atoms): 156 s on 16 vCPUs (Intel Xeon).", "HSE06 Fermi sheets at 295 K, with their orbits in a magnetic field, in our DFT code, in which at least one calculation stopped for want of memory: 312 s on 16 vCPUs (Intel Xeon).", "HSE06 Fermi sheets at 295 K, with their orbits in a magnetic field, in our DFT code (12 atoms): 115 s on 16 vCPUs (Intel Xeon).", "r²SCAN with spin–orbit coupling Fermi sheets at 295 K, with their orbits in a magnetic field, in our DFT code, in which at least one calculation stopped for want of memory: 397 s on 16 vCPUs (Intel Xeon).", "r²SCAN with spin–orbit coupling Fermi sheets at 295 K, with their orbits in a magnetic field, in our DFT code (12 atoms): 190 s on 16 vCPUs (AMD EPYC 9755).", "r²SCAN Fermi sheets at 295 K, for the sum over their triangles, in our DFT code, 2 runs (12 atoms): 94 to 356 s each on 16 vCPUs (AMD EPYC, Intel Xeon).", "PBEsol Fermi sheets at 295 K, for the sum over their triangles, in our DFT code, 2 runs (12 atoms): 72 to 451 s each on 16 vCPUs (Intel Xeon).", "LAK Fermi sheets at 295 K, for the sum over their triangles, in our DFT code (12 atoms): 49 s on 16 vCPUs (AMD EPYC).", "HSE06 Fermi sheets at 295 K, for the sum over their triangles, in our DFT code, 2 runs (12 atoms): 81 to 529 s each on 16 vCPUs (AMD EPYC).", "r²SCAN with spin–orbit coupling Fermi sheets at 295 K, for the sum over their triangles, in our DFT code, 2 runs (12 atoms): 116 to 2,356 s each on 16 vCPUs (AMD EPYC, Intel Xeon)."]}